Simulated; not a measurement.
{"formula": "Sc3Co8Zn", "space_group": "R3m", "property": "Bader charges", "method": {"name": "r²SCAN, with Bader's analysis of the density", "program": "our DFT code", "known_error": "In our tests on over 100 crystals, our DFT code's and VASP's mean charges of an element differed by 0.01 e in the median, and by about 0.3 e at most, in perchlorates, where our DFT code's match a calculation with all the electrons."}, "notes": ["Sites are numbered by element in the order of the structure's list, and are given only where an element's atoms differ by 0.05 e or more.", "A Bader charge is not an oxidation state: in a salt it's usually smaller, and in an alloy it also counts how the atoms share the space.", "Our own script averages the atoms' charges, and gives any maximum of the density on a bond between two like atoms of a non-metal or metalloid to those atoms.", "Electrons between the atoms, as in an electride, count as an atom's unless the density has a maximum there.", "The remaining notes are on the crystal's structure and ground state.", "r²SCAN can give a metal moments that are too large, or that the real one lacks, and can choose the wrong order."], "values": {"mean_charges_e": {"Sc": 1.5, "Co": -0.56, "Zn": 0.01}, "charges_of_unlike_sites_e": {"Co1": -0.41, "Co2": -0.7, "Co3": -0.6, "Co4": -0.53}, "mean_basin_volumes_Å3": {"Sc": 10.5, "Co": 14.3, "Zn": 14.1}}, "structure": {"cell": {"a": 4.841, "c": 23.645}, "sites": [["Sc", "3a", 0, 0, 0], ["Sc", "3a", 0, 0, 0.1287], ["Sc", "3a", 0, 0, 0.5094], ["Co", "3a", 0, 0, 0.3148], ["Co", "3a", 0, 0, 0.8162], ["Co", "9b", 0.1671, 0.8329, 0.3981], ["Co", "9b", 0.1642, 0.8358, 0.9004], ["Zn", "3a", 0, 0, 0.6308]], "relaxed_in": "r²SCAN", "starting_structure": "a calculated one from the Open Quantum Materials Database"}, "ground_state": {"method": "r²SCAN", "program": "our DFT code", "energy_above_hull_meV_per_atom": 0, "magnetic_order": "ferromagnetic"}, "run_times": {"this_property": ["Our DFT code, r²SCAN single point with Bader charges (12 atoms, 784 k-points, spin-polarised): 71 s on 16 vCPUs (AMD EPYC)."]}}